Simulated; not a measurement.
{"formula": "LaMgPd2P2", "space_group": "P-3m1", "property": "orbital make-up of the electronic states", "method": {"name": "r²SCAN, with Löwdin's projections of the states", "program": "our DFT code", "known_error": "In our tests on 61 crystals, our DFT code and VASP agreed within 0.05 eV on a centre and 1 point on a share nine times in ten, but another choice of orbitals often changes a share by 10 to 60% of itself, and typically moves a centre by 0.1 eV, or by 0.3 for an early metal's d and 0.7 for a metal's p."}, "notes": ["Our DFT code projects the states on free atoms' orbitals, made orthogonal by Löwdin's method, and our own script averages over energy, so counts and shares are approximate.", "A shell's centre is the mean energy of the middle 80% of its filled states, over all its element's atoms, and its marks are the means around their 10% and 90% points. Its count includes its share of the bonds, so a formally empty shell has one too.", "Energies are from the Fermi level, and states are counted down to −12 eV, or −17 for La 5d and P 3p. A shell may have gaps between its marks, so its centre is a mean and needn't be a level. Weight in a distant band can pull a mark far out, and the centre too.", "Densities of states are of both spins, and are converged to about 5%, except beside narrow peaks and in dips. Those at the Fermi level are averaged over about 0.1 eV, so beside a steep edge they take in its tail.", "The rest of the states lies in shells that aren't named, such as most elements' outer s, or in no orbital, as between the atoms. Most metals' empty p shells aren't projected on, so their neighbours' counts and shares take in part of that weight.", "The d shell of La is wide enough to take in part of the neighbours' states, so its weight in the filled states and at the Fermi level can be too high.", "The f shell of La is empty in the free atom, so its count is mixed in from other states, and its weight in the filled states and at the Fermi level depends much on the projection."], "structure": {"cell": {"a": 4.147, "c": 7.432}, "sites": [["La", "1a", 0, 0, 0], ["Mg", "1b", 0, 0, 0.5], ["Pd", "2d", "1/3", "2/3", 0.3047], ["P", "2d", "1/3", "2/3", 0.7386]], "relaxed_in": "r²SCAN", "starting_structure": "a calculated one from the Alexandria database"}, "values": {"filled_shells": {"La 5d": {"electrons_per_atom": 2.1, "centre_eV": null, "lower_mark_eV": null, "upper_mark_eV": -0.6}, "La 4f": {"electrons_per_atom": 0.2, "centre_eV": -1.71, "lower_mark_eV": -5.4, "upper_mark_eV": -0.2}, "Pd 4d": {"electrons_per_atom": 9.3, "centre_eV": -3.4, "lower_mark_eV": -5.2, "upper_mark_eV": -1.5}, "P 3p": {"electrons_per_atom": 4.0, "centre_eV": -3.37, "lower_mark_eV": -5.7, "upper_mark_eV": -0.6}}, "states_at_the_fermi_level_per_eV_per_atom": 0.35, "mean_states_per_eV_per_atom_in_ranges_from_the_fermi_level": {"−1.5 to 0 eV": 0.59, "−0.3 to 0 eV": 0.45, "0 to 0.3 eV": 0.26, "0 to 1.5 eV": 0.2}, "shares_at_the_fermi_level_percent": {"P 3p": 45, "Pd 4d": 30, "La 5d": 12, "La 4f": 4, "the rest": 10}, "states_at_the_fermi_level_per_eV_per_atom_of_its_element": {"La 5d": 0.25, "La 4f": 0.083, "Pd 4d": 0.31, "P 3p": 0.47}}, "ground_state": {"method": "r²SCAN", "program": "our DFT code", "energy_above_hull_meV_per_atom": 35, "magnetic_order": "none"}, "notes_on_the_results": {"notes": ["Part of La 5d lies far down, among the s bands, which pull its lower mark down to −8.8 eV, and can pull its centre too, which comes out at −2.88 eV, so neither is given as a value.", "Within 1.5 eV of the Fermi level the density of states, per eV and atom and averaged over about 0.1 eV, is highest (0.81) at −1.05 eV. Within 1.5 eV of the Fermi level it is lowest (0.12) at +0.65 eV."]}, "run_times": {"this_property": ["Our DFT code, r²SCAN single point with density of states (6 atoms, 500 k-points, 2,916-point k-mesh for the density of states): 12 s on 16 vCPUs (AMD EPYC)."]}}